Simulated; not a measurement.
{"formula": "Li3Ba2NbN4", "space_group": "C2/c", "property": "relaxed structure and formation energy", "method": {"name": "r²SCAN", "program": "dft", "known_error": "On compounds other than oxides and halides in our tests, it missed measured formation enthalpies by 0.06 eV per atom and volumes by 1.6% on average. Its competing phases and elements may have used one too. Put on one zero, their energies agreed within 0.13 meV per atom in nine of ten, but about one magnetic run in fifty ended in another state."}, "notes": ["A learned potential took the relaxation's first steps, and DFT finished it. No distortion of lower symmetry was looked for, except any that an order of spins or orbitals brings, so the crystal may be unstable against one.", "The hull is built from a list of measured and predicted phases of these elements, in the same method. Most of those were relaxed by a learned potential and then loosely by DFT, which in a few left the potential's cell as it was.", "In our tests the cohesive energies of 22 transition metals missed by 0.4 eV per atom on average, and a compound carries its elements' errors in proportion.", "A label such as Li1 counts that element's sites, in the structure's order.", "The formation energy is relative to bcc Li, bcc Ba, bcc Nb and N₂ molecules.", "Our list of phases has no other structure of this formula, so none was compared.", "The gap in r²SCAN is typically 20 to 30% too narrow, by our tests."], "structure": {"cell": {"a": 11.245, "b": 5.653, "c": 11.049, "beta": 118.75}, "sites": [["Li", "4e", 0, 0.1145, 0.25], ["Li", "8f", 0.1777, 0.2077, 0.544], ["Ba", "8f", 0.1518, 0.2821, 0.1113], ["Nb", "4e", 0, 0.6357, 0.25], ["N", "8f", 0.0777, 0.1611, 0.6624], ["N", "8f", 0.1376, 0.4282, 0.3873]], "relaxed_in": "r²SCAN", "before_relaxation": {"source": "a calculated one from the Materials Project", "space_group": "C2/c", "cell": {"a": 11.367, "b": 5.716, "c": 11.14, "beta": 118.83}, "sites": [["Li", "4e", 0, 0.1156, 0.25], ["Li", "8f", 0.1756, 0.2021, 0.5414], ["Ba", "8f", 0.1529, 0.2862, 0.1119], ["Nb", "4e", 0, 0.6378, 0.25], ["N", "8f", 0.0775, 0.1585, 0.6619], ["N", "8f", 0.1382, 0.4301, 0.3879]]}}, "values": {"formation_energy_eV_per_atom": -0.989, "energy_above_hull_meV_per_atom": 4, "cohesive_energy_eV_per_atom": 4.43, "band_gap_eV": 2.82, "gap_is_direct": false, "least_direct_gap_eV": 2.93, "density_g_per_cm3": 4.79, "volume_Å3_per_atom": 15.39, "magnetic_order": "none", "dimensions_of_bonding": 3, "is_polar": false, "nearest_neighbours_Å": {"Nb–N": 1.95, "Li–N": 1.99, "Ba–N": 2.78}, "neighbours": {"Li1": "4 N (2 at 2.22 and 2 at 2.36 Å) [LiN₄, with angles of 83, 91, 121 and 122°]", "Li2": "3 N (1 at 1.99, 1 at 2.00 and 1 at 2.11 Å) [LiN₃ trigonal plane]", "Ba": "8 N at 2.78 to 3.37 Å and 5 Li at 2.92 to 3.34 Å", "Nb": "4 N (2 at 1.95 and 2 at 1.96 Å) [NbN₄ tetrahedron]", "N1": "1 Nb at 1.96 Å, 2 Li at 2.11 and 2.22 Å and 4 Ba (3 at 2.78 to 2.96 and 1 at 3.37 Å)", "N2": "1 Nb at 1.95 Å, 3 Li (1 at 1.99, 1 at 2.00 and 1 at 2.36 Å) and 3 Ba (1 at 2.91, 1 at 3.09 and 1 at 3.24 Å)"}, "shortest_distances_of_other_pairs_Å": {"Li–Li": 2.31, "Li–Nb": 2.71, "Ba–Nb": 3.43, "Ba–Ba": 3.96}, "lowest_mixture_of_other_formulas": [{"formula": "Li7NbN4", "space_group": "Pa-3", "share_of_atoms": 0.514, "formation_energy_eV_per_atom": -0.898}, {"formula": "Ba16Nb5N19", "space_group": "P-1", "share_of_atoms": 0.457, "formation_energy_eV_per_atom": -1.122, "structure_is_from": "the Materials Project"}, {"formula": "Ba12N7", "space_group": "P2/m", "share_of_atoms": 0.025, "formation_energy_eV_per_atom": -0.624, "structure_is_from": "our own calculations"}, {"formula": "BaN2", "space_group": "C2/c", "share_of_atoms": 0.003, "formation_energy_eV_per_atom": -0.68, "structure_is_from": "the Materials Project"}], "energy_above_that_mixture_meV_per_atom": 4}, "notes_on_the_results": {"notes": ["Through its 4 N, Li1 shares faces with 2 Ba, edges with 2 Nb, and corners with 6 Li (Li–N–Li 84 to 143°) and 10 Ba. Through its 3 N, Li2 shares edges with 1 Li and 4 Ba, and corners with 3 Li (Li–N–Li 84 to 143°), 4 Ba and 3 Nb. Through its 8 N, Ba shares faces with 1 Li, 3 Ba and 1 Nb, edges with 4 Li, 3 Ba and 2 Nb, and corners with 9 Li, 8 Ba and 1 Nb. Through its 4 N, Nb shares faces with 2 Ba, edges with 2 Li and 4 Ba, and corners with 6 Li and 2 Ba.", "The relaxed crystal is itself among the listed phases, one from the Materials Project, and the Materials Project or the COD lists a sample in its space group.", "No moments survive from a start with parallel spins.", "The band gap is indirect, from a point near k = (0.5, 0.39, −0.54) to a point near k = (0.15, 0, −0.42). The least direct gap lies at a point near k = (0.17, 0, −0.33). Here k is in the reciprocal axes of the conventional cell."]}, "run_times": {"relaxation_and_ground_state": ["r²SCAN single point (20 atoms, 32 k-points, spin-polarised): 21 s on 4 vCPUs (AMD EPYC).", "r²SCAN single point (20 atoms, 128 k-points): 9 s on 16 vCPUs (AMD EPYC).", "r²SCAN relaxation (20 atoms, 32 k-points, 7 steps): 11 s on 16 vCPUs (AMD EPYC).", "r²SCAN single point with band energies, 2 runs (20 atoms, 30 k-points): 10 s (bands at 74 k-points) and 11 s (bands at 78 k-points) on 16 vCPUs (AMD EPYC).", "r²SCAN single point with band energies (20 atoms, 30 k-points, bands at 15 k-points): 14 s on 4 vCPUs (AMD EPYC).", "Together these used 13 vCPU-minutes."]}}